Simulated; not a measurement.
{"formula": "C8H10BaN2O7", "space_group": "C2/c", "property": "band gap", "method": {"name": "HSE06, without phonons or spin–orbit coupling, but for the values that name the coupling", "program": "dft"}, "notes": ["Coordinates of k are in the reciprocal axes of the conventional cell."], "structure": {"cell": {"a": 4.565, "b": 13.162, "c": 17.715, "beta": 94.51}, "sites": [["Ba", "4e", 0, 0.075, 0.25], ["C", "8f", 0.0655, 0.4313, 0.1448], ["C", "8f", 0.0865, 0.2077, 0.0594], ["C", "8f", 0.1207, 0.3718, 0.4161], ["C", "8f", 0.2033, 0.3555, 0.9816], ["O", "4e", 0, 0.7257, 0.25], ["O", "8f", 0.0484, 0.1673, 0.3906], ["O", "8f", 0.0433, 0.4873, 0.8334], ["O", "8f", 0.1877, 0.1036, 0.8319], ["N", "8f", 0.0529, 0.3054, 0.0402], ["H", "8f", 0.0429, 0.3856, 0.938], ["H", "8f", 0.07, 0.2265, 0.7897], ["H", "8f", 0.1737, 0.0797, 0.9934], ["H", "8f", 0.2355, 0.4261, 0.4542], ["H", "8f", 0.2158, 0.1721, 0.6115]], "relaxed_in": "r²SCAN+rVV10", "starting_structure": "a measured one from the Crystallography Open Database"}, "values": {"band_gap_eV": 5.4, "gap_type": "indirect", "valence_top_at": "Γ", "conduction_bottom_at": "zone-boundary point k = (0.5, 0.5, −0.5)", "least_direct_gap_eV": 5.68, "least_direct_gap_at": "Γ", "band_gap_with_spin_orbit_eV": 5.4}, "ground_state": {"method": "r²SCAN+rVV10", "program": "dft", "energy_above_hull_meV_per_atom": 149, "band_gap_eV": 4.23, "magnetic_order": "none"}, "notes_on_the_results": {"notes": ["Spin–orbit coupling doesn't change the gap in r²SCAN on this structure, and so is taken not to change HSE06's."], "on_the_method": {"known_error": "In our tests on crystals other than halides to which it gave 4 to 6 eV, HSE06 missed 14 measured band gaps by 0.4 eV on average, nearly always too narrow, and 28 edges of absorption by as much, either way."}}, "run_times": {"this_property": ["HSE06 single point with band energies (56 atoms, 12 k-points, bands at 5 k-points): 41 s on 16 vCPUs (AMD EPYC).", "r²SCAN single point, 2 runs (56 atoms): 9 s (20 k-points) and 17 s (90 k-points) on 16 vCPUs (AMD EPYC).", "r²SCAN single point with band energies, 2 runs (56 atoms, 20 k-points): 20 s (bands at 39 k-points) and 23 s (bands at 48 k-points) on 16 vCPUs (AMD EPYC).", "r²SCAN+SOC single point with band energies (56 atoms, 20 k-points, with a search for the band edges over many further k-points): 35 s on 16 vCPUs (AMD EPYC).", "Together these used 39 vCPU-minutes.", "Of these, the runs added for a study of the band edges with spin–orbit coupling (methods run: r²SCAN, r²SCAN+SOC) used 28 vCPU-minutes.", "A calculation may also rest on runs that weren't added for it."]}}